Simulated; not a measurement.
{"formula": "CsTbS2", "space_group": "P6_3/mmc", "property": "orbital make-up of the electronic states", "method": {"name": "r²SCAN+rVV10, with Löwdin's projections of the states", "program": "our DFT code", "known_error": "In our tests on 61 crystals, our DFT code and VASP agreed within 0.05 eV on a centre and 1 point on a share nine times in ten, but another choice of orbitals often changes a share by 10 to 60% of itself, and typically moves a centre by 0.1 eV, or by 0.3 for an early metal's d and 0.7 for a metal's p."}, "notes": ["Our DFT code projects the states on free atoms' orbitals, made orthogonal by Löwdin's method, and our own script averages over energy, so counts and shares are approximate.", "A shell's centre is the mean energy of the middle 80% of its filled states, over all its element's atoms, and its marks are the means around their 10% and 90% points. Its count includes its share of the bonds, so a formally empty shell has one too.", "Energies are from the valence-band top, and states are counted down to −17 eV. A shell may have gaps between its marks, so its centre is a mean and needn't be a level. Weight in a distant band can pull a mark far out, and the centre too.", "The shares of the highest filled and the lowest empty state are means over any states that are degenerate with them. Those within 0.3 eV can differ, since a flatter band nearby can outweigh that state.", "The rest of the states lies in shells that aren't named, such as most elements' outer s, or in no orbital, as between the atoms. Most metals' empty p shells aren't projected on, so their neighbours' counts and shares take in part of that weight.", "The empty d shell of Cs isn't projected on, so the other atoms' shares take in part of that weight.", "The d shell of Tb is wide enough to take in part of the neighbours' states, so its weight in the filled states can be too high.", "These states are calculated without spin–orbit coupling, which would split Cs 5p.", "The remaining notes are on the crystal's structure and ground state.", "Tb is calculated as trivalent, with its 4f electrons held in the core, so their moment and levels are left out. Its PAW file is pslibrary's, regenerated with an added f projector that was set by agreement with VASP.", "The gap in r²SCAN+rVV10 is usually too narrow, but the 4f levels that are left out, above all Pr's and Tb's, can really lie inside a wide gap, and make the real one narrower still."], "structure": {"cell": {"a": 4.073, "c": 16.015}, "sites": [["Cs", "2c", "1/3", "2/3", 0.25], ["Tb", "2a", 0, 0, 0], ["S", "4f", "1/3", "2/3", 0.592]], "relaxed_in": "r²SCAN+rVV10", "starting_structure": "a calculated one from the Materials Project"}, "values": {"filled_shells": {"Cs 5p": {"electrons_per_atom": 5.9, "centre_eV": -7.89, "lower_mark_eV": -8.5, "upper_mark_eV": -7.5}, "Tb 5d": {"electrons_per_atom": 1.8, "centre_eV": null, "lower_mark_eV": null, "upper_mark_eV": -1.0}, "S 3p": {"electrons_per_atom": 4.9, "centre_eV": -1.32, "lower_mark_eV": -2.4, "upper_mark_eV": -0.4}}, "shares_within_0.3_eV_of_the_valence_band_top_percent": {"S 3p": 94, "Tb 5d": 2, "the rest": 4}, "shares_within_0.3_eV_of_the_conduction_band_bottom_percent": {"Tb 5d": 62, "S 3p": 6, "the rest": 32}, "shares_of_the_highest_filled_state_percent": {"S 3p": 98, "the rest": 2}, "shares_of_the_lowest_empty_state_percent": {"Tb 5d": 62, "S 3p": 4, "the rest": 33}}, "ground_state": {"method": "r²SCAN+rVV10", "program": "our DFT code", "energy_above_hull_meV_per_atom": 0, "magnetic_order_without_4f_moments": "none"}, "notes_on_the_results": {"notes": ["Part of Tb 5d lies far down, among the s bands, which pull its lower mark down to −11.1 eV, and can pull its centre too, which comes out at −2.74 eV, so neither is given as a value.", "The highest energy at which Cs 5p holds most of the states is −7.38 eV, and the next band begins 4.35 eV above that."]}, "run_times": {"this_property": ["Our DFT code, r²SCAN+rVV10 single point with density of states (8 atoms, 147 k-points, 1,024-point k-mesh for the density of states): 12 s on 16 vCPUs (AMD EPYC)."]}}